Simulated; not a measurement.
{"formula": "La4Al2O9", "space_group": "P2_1/c", "property": "large polarons", "method": {"name": "r²SCAN, by Fröhlich's model and Feynman's solution of it, from the band masses, the Born charges and the vibrations at Γ", "program": "dft", "known_error": "In our tests on six simple semiconductors and halides, the electrons' coupling lay within 20% of the value that follows from measurements in five (listed by Devreese, arXiv:cond-mat/0004497) and was half of it in CuCl (whose measured phonon we took from memory), and holes, edges of d or f bands and compounds of Pb, Bi or Po weren't tested."}, "notes": ["Masses are in electron masses, at the polar phonons' energy from each band edge, and α is the Fröhlich coupling. The model leaves out short-range forces, which can trap a carrier whatever its α.", "Here k is in the reciprocal vectors of the cell that is given.", "The remaining notes are on the crystal's structure and ground state.", "The gap in r²SCAN is typically 20 to 30% too narrow, by our tests."], "values": {"electron_frohlich_coupling": 2.59, "electron_polaron_binding_meV": 158, "electron_polaron_mass_m_e": 1.1, "hole_frohlich_coupling": null, "hole_polaron_binding_meV": null, "hole_polaron_mass_m_e": null, "mean_longitudinal_polar_phonon_meV": 59}, "structure": {"cell": {"a": 7.946, "b": 11.087, "c": 11.449, "beta": 109.82}, "sites": [["La", "4e", 0.0246, 0.0943, 0.2922], ["La", "4e", 0.1667, 0.6256, 0.5737], ["La", "4e", 0.3369, 0.1262, 0.9173], ["La", "4e", 0.4721, 0.5811, 0.188], ["Al", "4e", 0.1503, 0.1937, 0.6229], ["Al", "4e", 0.2721, 0.6957, 0.8689], ["O", "4e", 0.0633, 0.7392, 0.8778], ["O", "4e", 0.0703, 0.0079, 0.8981], ["O", "4e", 0.1374, 0.2284, 0.4708], ["O", "4e", 0.2029, 0.0445, 0.6748], ["O", "4e", 0.2694, 0.7172, 0.2388], ["O", "4e", 0.281, 0.2156, 0.2471], ["O", "4e", 0.279, 0.5443, 0.8268], ["O", "4e", 0.4146, 0.7336, 0.0172], ["O", "4e", 0.4252, 0, 0.1064]], "relaxed_in": "r²SCAN", "starting_structure": "a calculated one from the Materials Project"}, "ground_state": {"method": "r²SCAN", "program": "dft", "energy_above_hull_meV_per_atom": 12, "magnetic_order": "none"}, "notes_on_the_results": {"notes": ["ε∞ is 3.59 and ε₀ is 15.1, and 1/ε∞ − 1/ε₀, as a mean over directions, is 0.212. The longitudinal polar modes that screen most lie between 32 and 102 meV. One mean stands for them only roughly.", "Electrons, at Γ: the conductivity mass is 0.63, and α uses ⟨√m⟩² = 0.61. Summed over the polar modes, α is 2.59, and with a mean phonon of 59 meV the length √(ħ/2mω) is 10.3 Å. The polaron is bound by 158 meV, and its mass is 1.1.", "Holes, at a point near k = (0.44, 0.22, −0.23): the conductivity mass is 9.5, and α uses ⟨√m⟩² = 10. Summed over the polar modes, α is 10.61, and with a mean phonon of 59 meV the length √(ħ/2mω) is 2.5 Å. The polaron is bound by 873 meV, and its mass is 1600. By direction and band, the masses run from about 4.7 to 27 or more, so one mass stands for them only roughly. The polaron's binding and mass are unsure, since so strongly coupled a carrier may well trap itself and hop, which a large polaron's model doesn't describe. None of these numbers for the holes counts as a value, since in some directions their band turns back short of the energy at which its mass is fitted, so that the fitted masses jump from one direction to the next, and since in r²SCAN another valley at Γ, or a flat stretch of the band, lies within 0.05 eV of their edge, and the model leaves that out.", "Each band within 0.12 eV of an edge is calculated out to 0.4 Å⁻¹ from it, and interpolated smoothly between the calculated directions. The conductivity mass is from the carriers' mean squared speed in those bands, by Boltzmann's weights. Their kT is set to two fifths of the phonons' energy, so that a parabolic band's current would be carried at that energy.", "For the coupling and the range of masses, a band is taken as a parabola in each direction, which understates α and the polaron's mass where it flattens further out. Where it doesn't reach the phonons' energy, the parabola is fitted where it comes nearest to that, and is rough. In the coupling, a split-off band counts by its Boltzmann factor at 300 K, or is left out if it's over 0.04 eV away and flat in some direction. A polaron's mass is the conductivity mass times the factor that Feynman's whole solution gives for the ellipsoid that best fits its band."]}, "run_times": {"this_property": ["r²SCAN DFPT Γ-point phonons, permittivity and Born charges with their ground state (60 atoms, 12 k-points, further k-points of its own for the field's response): 6.8 min on 16 vCPUs (AMD EPYC).", "r²SCAN single point with band energies, 6 runs (60 atoms, 12 k-points): from 11 s (bands at 5 k-points) to 3.0 min (bands at 197 k-points) on 16 vCPUs, summing to 8.5 min.", "Together these used 4.1 vCPU-hours."]}}